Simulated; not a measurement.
{"formula": "BaCu(SeO3)2", "space_group": "C2/c", "property": "surface energy and band edges", "of": {"face": "(2 0 1)", "terminations": ["half a plane of Ba, with SeO at 0.27 Å beneath it as cut", "half a plane of Ba, with SeO at 0.27 Å beneath it as cut"]}, "method": {"name": "r²SCAN on a slab, with HSE06 for the band edges that are marked so", "program": "dft", "known_error": "Magnets with a gap are untested, and on ten faces of other crystals ionisation energies were on average 0.8 eV too low in r²SCAN and 0.4 eV off in HSE06, and up to 1.7 and 1.1 too low."}, "notes": ["The slab was started in the crystal's magnetic order, and no other was tried at the face.", "The band edges are the crystal's own, and leave out the face's states in the gap, which either side may hold.", "The moments are sizes, for each element's outermost atoms, however deep those lie. Each is within a sphere whose radius is about 0.4 of its atom's shortest bond, so a change in that bond at the face changes the value by that alone.", "The cut leaves half of one plane on each side, and a face that ends in a whole plane can have very different values.", "The slab's two sides end in the same planes, but their atoms may lie differently, so its energy and stress are their means, and any pair of numbers has one for each.", "The slab's atoms weren't shaken in DFT, so any distortion that orders the orbitals at the face may have been missed. In our tests with a U on six faces whose ions have a choice of orbitals, shaking lowered two surface energies, by 12 and 23%.", "The slab is bare and stoichiometric. A learned potential (PET-OMat) chose its cut and starting positions, from which r²SCAN relaxed it, with its middle held. A reconstruction may have been missed.", "The remaining notes are on the crystal's structure and ground state.", "r²SCAN can choose the wrong magnetic order, or give one to a crystal that really has none."], "caution": "The crystal's structure or ground state is in some doubt; see the notes after the results.", "values": {"mean_surface_energy_J_per_m2": 0.31, "ionisation_energy_eV": [5.43, 5.43], "electron_affinity_eV": [3.61, 3.61], "ionisation_energy_hse06_eV": [6.52, 6.52], "electron_affinity_hse06_eV": [2.46, 2.46], "filled_surface_states_above_valence_top_eV": 0.28, "mean_tensile_surface_stress_averaged_over_directions_N_per_m": -0.1, "outer_atoms_move_out_from_slab_middle_A": [{"Ba": -0.47}, {"Ba": -0.47}], "moment_within_spheres_of_topmost_atoms_μB": [{"Cu": 0.65}, {"Cu": 0.65}], "their_moment_within_spheres_in_the_crystal_μB": [{"Cu": 0.66}, {"Cu": 0.66}]}, "structure": {"cell": {"a": 8.15, "b": 5.156, "c": 15.831, "beta": 90.69}, "sites": [["Ba", "4e", 0, 0.0232, 0.25], ["Cu", "4a", 0, 0, 0], ["Se", "8f", 0.1397, 0.4941, 0.4099], ["O", "8f", 0.0253, 0.2875, 0.0794], ["O", "8f", 0.0414, 0.2118, 0.9034], ["O", "8f", 0.1827, 0.4538, 0.3073]], "relaxed_in": "r²SCAN", "starting_structure": "a measured one from the Crystallography Open Database", "slab": {"atoms": 200, "thickness_A": 19.7, "surface_cell": {"a": 10.31, "b": 16.6, "gamma": 81.1}}}, "ground_state": {"method": "r²SCAN", "program": "dft", "energy_above_hull_meV_per_atom": 0, "magnetic_order": "antiferromagnetic"}, "notes_on_the_results": {"notes": ["The cut breaks 7.1 Ba–O (2.73 to 3.03 Å) bonds per nm², besides 1.2 Ba–O (3.41 Å) contacts, for the two new faces together.", "The remaining notes are on the crystal's structure and ground state.", "Without a U, the gap in r²SCAN of a compound with moments on an open d shell can be several times too narrow."]}, "run_times": {"this_property": ["The learned potential PET-OMat, first guess at the structure, which DFT may not use (40 atoms): 19 s on 4 vCPUs (Intel Xeon).", "The learned potential PET-OMat, screening and relaxations of candidate slabs, 6 runs: from 7 s (at most 96 atoms) to 12 min (at most 200 atoms, 10 faces) on 16 vCPUs (Intel Xeon), summing to 27 min.", "r²SCAN relaxation in a fixed cell, 5 runs (spin-polarised, cell with vacuum): from 3.3 min (120 atoms, 2 k-points, 5 steps) to 12 min (200 atoms, 2 k-points, 8 steps) on 16 vCPUs (AMD EPYC), summing to 35 min.", "r²SCAN relaxation in a fixed cell (280 atoms, 2 k-points, spin-polarised, cell with vacuum, 7 steps): 8.2 min on 32 vCPUs (AMD EPYC).", "r²SCAN single point, 11 runs (spin-polarised): from 23 s (40 atoms, 24 k-points) to 8.6 min (200 atoms, 4 k-points, cell with vacuum) on 16 vCPUs, summing to 45 min.", "r²SCAN single point (280 atoms, 4 k-points, spin-polarised, cell with vacuum): 15 min on 32 vCPUs (Intel Xeon).", "r²SCAN single point with band energies, 3 runs (spin-polarised): from 25 s (40 atoms, 18 k-points, bands at 1 k-point) to 22 min (200 atoms, 4 k-points, bands at 14 k-points, cell with vacuum) on 16 vCPUs, summing to 41 min.", "r²SCAN single point with band energies (280 atoms, 4 k-points, bands at 14 k-points, spin-polarised, cell with vacuum): 28 min on 32 vCPUs (Intel Xeon).", "HSE06 single point with band energies (40 atoms, 18 k-points, bands at 3 k-points, spin-polarised): 2.0 min on 32 vCPUs (AMD EPYC).", "HSE06 single point, 2 runs (120 atoms, 2 k-points, spin-polarised, cell with vacuum): 4.4 to 6.1 h each on 32 vCPUs (Intel Xeon).", "Together these used 403 vCPU-hours.", "These runs were for 3 cuts of its faces together."]}}